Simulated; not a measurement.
{"formula": "Bi2TeS5", "space_group": "Cmcm", "property": "infrared spectrum", "method": {"name": "r²SCAN+rVV10, from the harmonic vibrations at Γ and the Born charges, with the response to a field in r²SCAN", "program": "dft", "known_error": "In our tests of r²SCAN on 200 measured infrared and Raman lines of 41 crystals, half of the frequencies were within 1.6% and nine in ten within 7%, soft ones worst, but no intensity was compared with a measurement."}, "notes": ["By symmetry, the optical modes are 8Ag + 5B1g + 3B2g + 8B3g, seen in Raman spectra alone; 7B1u + 7B2u + 4B3u, seen in infrared spectra alone; and 3Au, seen in neither.", "Only a few kinds of bond are examined in naming a mode's motion, so it may also stretch others.", "The lines are at their harmonic, transverse frequencies, and a negative one is imaginary. Stability away from Γ wasn't calculated. Intensities are areas, averaged over directions and for a mole of the formula as it's written. A relative one has the largest as 100, and is null where symmetry forbids the line. Brackets give the direction of the field that is absorbed. Only the main shares of the kinetic energy are given.", "The remaining notes are on the crystal's structure and ground state.", "The ground state's two gaps alone don't show whether spin–orbit coupling has inverted the bands.", "Without spin–orbit coupling, the gap in r²SCAN+rVV10 of a compound of Pb, Bi or Po can be far wider than the real one, as it is in PbTe and Bi₂Te₃."], "caution": "Some of these results are doubtful; see the notes after them.", "structure": {"cell": {"a": 5.502, "b": 13.951, "c": 12.69}, "sites": [["Bi", "8f", 0, 0.1678, 0.0675], ["Te", "4c", 0, 0.8341, 0.25], ["S", "4c", 0, 0.2904, 0.25], ["S", "8f", 0, 0.0522, 0.6133], ["S", "8f", 0, 0.3144, 0.5579]], "relaxed_in": "r²SCAN+rVV10", "starting_structure": "a calculated one from the Alexandria database"}, "values": {"infrared_active_lines": 18, "strongest_line_cm-1": null, "as_calculated_for_the_unstable_structure": {"strongest_line_cm-1": null, "its_intensity_km_per_mol": null, "total_intensity_km_per_mol": 11388, "highest_polar_longitudinal_frequency_cm-1": 378, "lines": [{"frequency_cm-1": -179, "symmetry": "B3u (∥ a)", "relative_intensity": 100, "raman_active": false, "kinetic_energy": "S 75%, Te 24%", "motion": "stretches Te–S"}, {"frequency_cm-1": -179, "symmetry": "B1g", "relative_intensity": null, "raman_active": true, "kinetic_energy": "S 73%, Te 27%", "motion": "stretches Te–S"}, {"frequency_cm-1": 29, "symmetry": "Au", "relative_intensity": null, "raman_active": false, "kinetic_energy": "Bi 93%"}, {"frequency_cm-1": 30, "symmetry": "B1u (∥ c)", "relative_intensity": 0, "raman_active": false, "kinetic_energy": "Bi 89%"}, {"frequency_cm-1": 34, "symmetry": "B3g", "relative_intensity": null, "raman_active": true, "kinetic_energy": "Bi 85%"}, {"frequency_cm-1": 45, "symmetry": "Ag", "relative_intensity": null, "raman_active": true, "kinetic_energy": "Bi 66%, Te 26%"}, {"frequency_cm-1": 45, "symmetry": "B2g", "relative_intensity": null, "raman_active": true, "kinetic_energy": "Bi 79%, S 21%"}, {"frequency_cm-1": 46, "symmetry": "B1g", "relative_intensity": null, "raman_active": true, "kinetic_energy": "Bi 66%, Te 21%"}, {"frequency_cm-1": 54, "symmetry": "B3u (∥ a)", "relative_intensity": 9, "raman_active": false, "kinetic_energy": "S 44%, Bi 34%, Te 22%"}, {"frequency_cm-1": 57, "symmetry": "B1g", "relative_intensity": null, "raman_active": true, "kinetic_energy": "S 58%, Bi 27%, Te 15%"}, {"frequency_cm-1": 60, "symmetry": "B2u (∥ b)", "relative_intensity": 0, "raman_active": false, "kinetic_energy": "Bi 80%, S 19%"}, {"frequency_cm-1": 68, "symmetry": "Ag", "relative_intensity": null, "raman_active": true, "kinetic_energy": "Bi 86%"}, {"frequency_cm-1": 69, "symmetry": "B3g", "relative_intensity": null, "raman_active": true, "kinetic_energy": "Bi 91%"}, {"frequency_cm-1": 69, "symmetry": "B2g", "relative_intensity": null, "raman_active": true, "kinetic_energy": "S 79%, Bi 21%"}, {"frequency_cm-1": 74, "symmetry": "Au", "relative_intensity": null, "raman_active": false, "kinetic_energy": "S 100%"}, {"frequency_cm-1": 76, "symmetry": "B1u (∥ c)", "relative_intensity": 22, "raman_active": false, "kinetic_energy": "S 64%, Bi 30%"}, {"frequency_cm-1": 76, "symmetry": "B2u (∥ b)", "relative_intensity": 2, "raman_active": false, "kinetic_energy": "Te 58%, Bi 30%"}, {"frequency_cm-1": 85, "symmetry": "Ag", "relative_intensity": null, "raman_active": true, "kinetic_energy": "S 53%, Te 29%, Bi 19%"}, {"frequency_cm-1": 88, "symmetry": "B1g", "relative_intensity": null, "raman_active": true, "kinetic_energy": "S 57%, Te 37%"}, {"frequency_cm-1": 89, "symmetry": "B3u (∥ a)", "relative_intensity": 32, "raman_active": false, "kinetic_energy": "S 82%"}, {"frequency_cm-1": 94, "symmetry": "Au", "relative_intensity": null, "raman_active": false, "kinetic_energy": "S 93%"}, {"frequency_cm-1": 100, "symmetry": "B3u (∥ a)", "relative_intensity": 33, "raman_active": false, "kinetic_energy": "S 75%, Te 24%"}, {"frequency_cm-1": 105, "symmetry": "B3g", "relative_intensity": null, "raman_active": true, "kinetic_energy": "S 81%"}, {"frequency_cm-1": 109, "symmetry": "B1u (∥ c)", "relative_intensity": 2, "raman_active": false, "kinetic_energy": "Te 48%, S 45%"}, {"frequency_cm-1": 115, "symmetry": "B3g", "relative_intensity": null, "raman_active": true, "kinetic_energy": "Te 54%, S 41%"}, {"frequency_cm-1": 120, "symmetry": "Ag", "relative_intensity": null, "raman_active": true, "kinetic_energy": "S 63%, Te 27%"}, {"frequency_cm-1": 126, "symmetry": "B2u (∥ b)", "relative_intensity": 0, "raman_active": false, "kinetic_energy": "S 94%"}, {"frequency_cm-1": 148, "symmetry": "B3g", "relative_intensity": null, "raman_active": true, "kinetic_energy": "S 93%"}, {"frequency_cm-1": 159, "symmetry": "B1u (∥ c)", "relative_intensity": 6, "raman_active": false, "kinetic_energy": "S 86%"}, {"frequency_cm-1": 162, "symmetry": "Ag", "relative_intensity": null, "raman_active": true, "kinetic_energy": "S 91%"}, {"frequency_cm-1": 183, "symmetry": "B2u (∥ b)", "relative_intensity": 2, "raman_active": false, "kinetic_energy": "S 87%"}, {"frequency_cm-1": 200, "symmetry": "B1u (∥ c)", "relative_intensity": 1, "raman_active": false, "kinetic_energy": "S 97%"}, {"frequency_cm-1": 213, "symmetry": "B3g", "relative_intensity": null, "raman_active": true, "kinetic_energy": "S 99%"}, {"frequency_cm-1": 236, "symmetry": "B2g", "relative_intensity": null, "raman_active": true, "kinetic_energy": "S 99%"}, {"frequency_cm-1": 236, "symmetry": "B1g", "relative_intensity": null, "raman_active": true, "kinetic_energy": "S 99%"}, {"frequency_cm-1": 236, "symmetry": "B2u (∥ b)", "relative_intensity": 6, "raman_active": false, "kinetic_energy": "S 91%"}, {"frequency_cm-1": 244, "symmetry": "Ag", "relative_intensity": null, "raman_active": true, "kinetic_energy": "S 96%"}, {"frequency_cm-1": 257, "symmetry": "Ag", "relative_intensity": null, "raman_active": true, "kinetic_energy": "S 91%"}, {"frequency_cm-1": 261, "symmetry": "B3g", "relative_intensity": null, "raman_active": true, "kinetic_energy": "S 91%"}, {"frequency_cm-1": 266, "symmetry": "B1u (∥ c)", "relative_intensity": 6, "raman_active": false, "kinetic_energy": "S 90%"}, {"frequency_cm-1": 279, "symmetry": "B2u (∥ b)", "relative_intensity": 0, "raman_active": false, "kinetic_energy": "S 90%"}, {"frequency_cm-1": 332, "symmetry": "B1u (∥ c)", "relative_intensity": 16, "raman_active": false, "kinetic_energy": "S 84%, Te 15%", "motion": "stretches Te–S"}, {"frequency_cm-1": 363, "symmetry": "B3g", "relative_intensity": null, "raman_active": true, "kinetic_energy": "S 83%, Te 17%", "motion": "stretches Te–S"}, {"frequency_cm-1": 364, "symmetry": "Ag", "relative_intensity": null, "raman_active": true, "kinetic_energy": "S 86%", "motion": "stretches Te–S"}, {"frequency_cm-1": 366, "symmetry": "B2u (∥ b)", "relative_intensity": 5, "raman_active": false, "kinetic_energy": "S 85%", "motion": "stretches Te–S"}]}}, "ground_state": {"method": "r²SCAN+rVV10", "program": "dft", "energy_above_hull_meV_per_atom": 122, "magnetic_order": "none"}, "notes_on_the_results": {"notes": ["The mode at 179i cm⁻¹ would give the strongest line if its frequency were real. No line or strength counts as a value, since the structure is unstable.", "The Born charges, as means over directions and each element's atoms, are 5.42 for Bi, 6.30 for Te and −3.43 for S. A line's dipole needn't follow from the mean Born charges, since their principal values run from 3.26 to 7.28 for Bi, from 1.74 to 10.76 for Te and from −10.79 to −0.04 for S.", "An imaginary frequency means that in r²SCAN+rVV10 the crystal would distort along that vibration. Moving the atoms along the vibration at 179i cm⁻¹ would lower the space group to Ama2.", "Spin–orbit coupling may invert the bands, and these values, which leave it out, could then be far off."]}, "run_times": {"this_property": ["r²SCAN+rVV10 finite-difference Γ-point phonons with their ground state (16 atoms, 80 k-points): 2.5 min on 16 vCPUs (AMD EPYC).", "r²SCAN DFPT permittivity and Born charges with their ground state (16 atoms, 80 k-points, 270-point k-mesh for the density and further k-points of its own for the field's response): 11 s on one H100 GPU.", "Together these used 40 vCPU-minutes and 11 s of an H100."]}}